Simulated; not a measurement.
{"fragment": "TaCl5", "formula": "TaCl5", "covered_by": "N(CH3)2*, 6 in the cell, or 3.9 a nm²", "face": "TaSi₂(10-12)", "about": "Part of a network of reactions for the thermal atomic layer deposition of TaSi2 on itself. The slab was cut from the crystal at rev-vdW-DF2's lattice (a = 4.800, c = 6.586 Å), and is 7.6 Å thick, with its lowest 52% of atoms held and Si outermost. In rev-vdW-DF2 it had the lowest surface energy of 24 endings of 6 low-index faces that aren't polar, each in its smallest cell, at chemical potentials midway between those of the film's equilibria with its two neighbouring solids. In rev-vdW-DF2's tests of this slab with Cl, CO and an adatom, a finer k-mesh than the energies' moved an energy of adsorption by up to 0.009 eV (0.6%), a wider cell (where the site was the same) by 0.01 eV (0.7%), and more held layers by 0.06 eV (3.8%), where the percentages are of those energies' mean size.", "method": "Plane-wave PAW DFT in our DFT code. rev-vdW-DF2 made the structures and vibrations, from starts that learned potentials proposed, and r²SCAN+rVV10, optB88-vdW and RPBE are single points on those structures. optB88-vdW is close kin to rev-vdW-DF2, so their agreement shows little. RPBE has no dispersion, so it binds large fragments too weakly, to the slab and to each other. A star marks what is adsorbed. Energies are electronic, with no zero-point energy unless they say so. PET-MAD ran with D3 dispersion. The slab is Ta27Si60, with its lowest 45 atoms held, in a cell of 1.53 nm² by 27.5 Å, with a dipole correction. Its k-mesh is 2×2 shifted for structures and 3×3 shifted for energies, which are extrapolated from a Gaussian smearing of 0.2 eV. Each energy had a search for lower electronic states. rev-vdW-DF2's also tested for a magnet, and the other methods have spin only where it found one. In a bond or a structure the slab's atoms are marked (s) and the layer's (l), and z is from the slab's highest atom under the layer alone. Atoms count as bonded within 1.22 times the sum of their covalent radii plus 0.1 Å, and hollows of different stacking aren't told apart. Wavenumbers are with the slab held still, so by the reduced mass the stretch of a bond to one of its atoms is too low, by up to about half where that atom is much the lighter. The layer is held still too, so the stretch of a heavy atom's bond to one of its light atoms can be several times too low. The layer's copies are spectators, and whatever the equation names is added to them. Every structure has that same count, which stay whole on the slab but are arranged anew, and its energy is taken against the layer alone, as its own search arranged it, which needn't be the lowest way. What is added can squeeze the spectators into the rest of a small cell, which can cost more than on a wide face at this coverage. Only a metal atom that is added, bare or in a complex, may bond to spectators, and not if one of its ligands is their like. Any other bond to one counts as another species, and so as another step. Whether such a layer would form, or last at a process's temperature, isn't tested here.", "the_layer_alone_in_rev-vdW-DF2": {"copies_by_their_bonds": {"N to 1 Si and 1 Ta": 3, "N to 1 Si": 3}}, "known_errors": ["Against 9 binding energies of H, O and small molecules on Ru, Rh and Ir, derived from measurements, the mean absolute error was 0.33 eV (29% of the mean size) in rev-vdW-DF2, 0.49 (43%) in r²SCAN+rVV10, 0.33 (29%) in optB88-vdW and 0.29 (25%) in RPBE. In rev-vdW-DF2, all of them were too strong. RPBE's error is mostly that of NH₃ and two alkanes, which it binds too weakly or not at all. In rev-vdW-DF2, 7 differences between them of over 0.2 eV (0.61 on average) were 25% off, and 100% had the right sign. So rev-vdW-DF2 missed our pass mark (0.2 eV and 25%, with differences under 50% off and 85% right in sign). Trends between faces are barely tested. No measured case had a halogen, a precursor or a large ligand, or was on Mo or a compound.", "In all 26 whole reactions that were checked against tabulated enthalpies (of metal halides, carbonyls and RuO₄), all four methods put the way from the gaseous precursor to the film too far uphill, by a mean 1.6 to 1.9 eV a molecule (47% to 57% of the mean size). Their spread doesn't show this error, and how it's shared among the steps is unknown.", "That check is of clean faces. Among spectators only two values were checked, water's binding among O on Ru and CO's barrier to burning among O on Rh (with 0.44 of a layer, against the measured 0.5), and the mean absolute error was 0.18 eV (20% of the mean size) in rev-vdW-DF2, 0.33 (37%) in r²SCAN+rVV10, 0.18 (21%) in optB88-vdW and 0.27 (30%) in RPBE. These are too few for a pass.", "A lower arrangement may exist. A fragment that is no step's reactant has seldom had such a start.", "Of 161 random states and tops on covered faces, a search twice as long from another seed found one lower by over 0.1 eV for 29 (18%), by 1.12 eV at most, and only a higher one for 25. It found one for 1 of the 2 that had none.", "In 14 random cases with no spin in the narrower cells, VASP's r²SCAN+rVV10 gave the saddles' heights over their two ends within 0.008 eV of this program's on average (1.0% of their mean size), and 0.04 eV at worst."], "search": "The learned potential PET-MAD relaxed 56 starts, and then 32 changes to the lowest. The starts brought the free molecule down onto the layer or into a hole in it, or took its poses from the clean face, so a lower form may lie behind a barrier. One more had DFT's state on the clean face, held while the spectators settled. Some were set aside, as one of the slab's atoms left its site (6 starts); a spectator rose out of contact with the slab (1 start). Another learned potential relaxed the lowest again. DFT relaxed 6 of the proposed structures.", "reaction": "TaCl5(g) → TaCl5*", "its_energy_eV": {"covered": {"rev-vdW-DF2": -0.65, "r²SCAN+rVV10": -0.7, "optB88-vdW": -0.89, "RPBE": 0.33, "range": "1.22 eV, 190% of their mean size (0.24 eV without RPBE)", "signs": "differ, but only by RPBE's"}, "clean": {"rev-vdW-DF2": -1.81, "r²SCAN+rVV10": -1.86, "optB88-vdW": -1.66, "RPBE": -0.06}}, "rise_from_the_clean_face_eV": {"rev-vdW-DF2": 1.16, "r²SCAN+rVV10": 1.15, "optB88-vdW": 0.77, "RPBE": 0.39, "range": "0.77 eV, 89% of their mean size (0.39 eV without RPBE)", "signs": "agree"}, "in_rev-vdW-DF2": {"bonded": "it lies clear of the slab", "bonded_on_the_clean_face": "Ta to 5 Si and 2 Ta; Cl to 1 Si (×2); Cl to 1 Ta (×2)", "bonds_to_the_slab_Å": "none, and the nearest contact is 3.98 Å", "own_bonds_Å": {"Ta1–Cl2": 2.29, "Ta1–Cl3": 2.36, "Ta1–Cl4": 2.3, "Ta1–Cl5": 2.35, "Ta1–Cl6": 2.29}, "bader_charge_e": -0.34, "bader_charges_e": {"Ta1": 2.31, "Cl2": -0.51, "Cl3": -0.56, "Cl4": -0.52, "Cl5": -0.56, "Cl6": -0.51}, "work_function_eV": {"the_layer_alone": 3.4, "with_it": 4.38}, "moment_of_the_cell_μB": 0.31, "wavenumbers_cm-1": "15 15 22 27 42 52 60 102 127 134 154 169 174 305 330 362 374 379", "to_the_nearest_spectators_Å": ["Cl6–H(l) 2.82", "Cl6–H(l) 2.83", "Cl3–H(l) 2.88"], "structure_Å": "Ta1 0.00 0.00 4.92; Cl2 -1.28 1.21 6.39; Cl3 1.58 1.75 4.90; Cl4 1.66 -1.49 5.48; Cl5 -1.59 -1.74 5.00; Cl6 -0.36 0.26 2.68; H(l) -0.53 2.78 1.44; H(l) -2.72 1.69 3.31; H(l) 2.59 0.34 2.60"}, "notes": ["TaCl5* is bound differently on the clean face (Ta to 5 Si and 2 Ta; Cl to 1 Si (×2); Cl to 1 Ta (×2)), so the two faces' values are of unlike states."], "run_times": ["a search for a fragment's layers with the learned potential PET-MAD (195 atoms): 5,855 s on 16 vCPUs (Intel Xeon).", "anneals by molecular dynamics, and relaxations with a learned potential, and not DFT (141 atoms): 106 s on one shared H100.", "relaxations with a learned potential, and not DFT, 2 runs (141 to 147 atoms): 1 to 3 s each on one shared H100.", "rev-vdW-DF2 relaxation of a slab in our DFT code, 10 runs (141 to 147 atoms): 194 to 2,698 s each on 16 vCPUs (AMD EPYC, Intel Xeon).", "rev-vdW-DF2 single point on a slab in our DFT code, with a search for lower electronic states, 3 runs (141 atoms): 49 to 672 s each on 16 vCPUs (AMD EPYC, Intel Xeon).", "a search for a fragment's poses with the learned potential PET-MAD (93 atoms): 1,652 s on 16 vCPUs (AMD EPYC).", "a search for a fragment's poses among spectators with the learned potential PET-MAD (147 atoms): 1,514 s on 16 vCPUs (Intel Xeon).", "a search for spectators' places around a held fragment with the learned potential PET-MAD (147 atoms): 361 s on 16 vCPUs (AMD EPYC).", "r²SCAN+rVV10 single point on a slab in our DFT code, with a search for lower electronic states (141 atoms): 226 s on 16 vCPUs (AMD EPYC).", "optB88-vdW single point on a slab in our DFT code, with a search for lower electronic states (141 atoms): 87 s on 16 vCPUs (AMD EPYC).", "RPBE single point on a slab in our DFT code, with a search for lower electronic states (141 atoms): 222 s on 16 vCPUs (Intel Xeon).", "rev-vdW-DF2 single point on a slab in our DFT code, with a search for lower electronic states, 2 runs (147 atoms): 494 to 522 s each on 32 vCPUs (Intel Xeon).", "rev-vdW-DF2 force constants of an adsorbate by finite differences in our DFT code (147 atoms): 3,197 s on 16 vCPUs (Intel Xeon).", "r²SCAN+rVV10 single point on a slab in our DFT code, with a search for lower electronic states, 2 runs (147 atoms): 458 to 894 s each on 32 vCPUs (AMD EPYC, Intel Xeon).", "optB88-vdW single point on a slab in our DFT code, with a search for lower electronic states, 2 runs (147 atoms): 238 to 787 s each on 32 vCPUs (AMD EPYC, Intel Xeon).", "RPBE single point on a slab in our DFT code, with a search for lower electronic states, 2 runs (147 atoms): 187 to 275 s each on 32 vCPUs (AMD EPYC).", "rev-vdW-DF2 relaxation with a molecule's height held in our DFT code, with the learned potential PET-MAD choosing the steps (147 atoms): 1,093 s on 16 vCPUs (Intel Xeon)."]}